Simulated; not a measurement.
{"formula": "CsNaTcCl6", "space_group": "P-31c", "property": "relaxed structure and formation energy", "method": {"name": "r²SCAN+rVV10", "program": "dft"}, "notes": ["A learned potential took the relaxation's first steps, and DFT finished it. No distortion of lower symmetry was looked for, except any that an order of spins or orbitals brings, so the crystal may be unstable against one.", "The hull is built from a list of measured and predicted phases of these elements, in the same method. Most of those were relaxed by a learned potential and then loosely by DFT, which in a few left the potential's cell as it was.", "In our tests the cohesive energies of 22 transition metals missed by 0.4 eV per atom on average, and a compound carries its elements' errors in proportion.", "The density takes Tc's mass number as 98.", "The formation energy is relative to bcc Cs, bcc Na, hcp Tc and Cl₂ molecules.", "Our list of phases has no other structure of this formula, so none was compared.", "Technetium has no stable isotope, so this crystal is radioactive.", "Its gap is called direct or indirect in the zone of the magnetic cell, which is twice as large as the crystal's primitive cell and folds its bands.", "Without a U, the gap in r²SCAN+rVV10 of a compound with moments on an open d shell can be several times too narrow.", "r²SCAN+rVV10 can choose the wrong magnetic order, or give one to a crystal that really has none."], "structure": {"cell": {"a": 6.734, "c": 14.97}, "sites": [["Cs", "2b", 0, 0, 0], ["Na", "2c", "1/3", "2/3", 0.25], ["Tc", "2d", "2/3", "1/3", 0.25], ["Cl", "12i", 0.0429, 0.3864, 0.658]], "relaxed_in": "r²SCAN+rVV10", "before_relaxation": {"source": "a calculated one from the Alexandria database", "space_group": "P-31c", "cell": {"a": 6.976, "c": 14.934}, "sites": [["Cs", "2b", 0, 0, 0], ["Na", "2c", "1/3", "2/3", 0.25], ["Tc", "2d", "2/3", "1/3", 0.25], ["Cl", "12i", 0.049, 0.3959, 0.6573]]}}, "values": {"formation_energy_eV_per_atom": -1.611, "energy_above_hull_meV_per_atom": 74, "cohesive_energy_eV_per_atom": 3.44, "band_gap_eV": 2.21, "gap_is_direct": false, "least_direct_gap_eV": 2.22, "density_g_per_cm3": 2.64, "volume_Å3_per_atom": 32.66, "magnetic_order": "antiferromagnetic", "kind_of_order_is_decided_in_this_method": true, "net_moment_μB_per_formula_unit": 0.0, "dimensions_of_bonding": 3, "is_polar": false, "nearest_neighbours_Å": {"Tc–Cl": 2.37, "Na–Cl": 2.75, "Cs–Cl": 3.42}, "neighbours": {"Cs": "6 Cl at 3.42 Å [CsCl₆ octahedron, angles 77 to 103°]", "Na": "6 Cl at 2.75 Å [NaCl₆ octahedron, angles 74 to 97°]", "Tc": "6 Cl at 2.37 Å [TcCl₆ octahedron]", "Cl": "1 Tc at 2.37 Å, 1 Na at 2.75 Å and 1 Cs at 3.42 Å"}, "shortest_distances_of_other_pairs_Å": {"Na–Tc": 3.89}, "lowest_mixture_of_other_formulas": [{"formula": "Cs2TcCl6", "space_group": "Fm-3m", "share_of_atoms": 0.5, "formation_energy_eV_per_atom": -1.794, "structure_is_from": "the Materials Project"}, {"formula": "Na2TcCl6", "space_group": "P2_1/c", "share_of_atoms": 0.5, "formation_energy_eV_per_atom": -1.577, "structure_is_from": "Alexandria"}], "energy_above_that_mixture_meV_per_atom": 74}, "notes_on_the_results": {"notes": ["Through its 6 Cl, Na shares edges with 3 Tc. Through its 6 Cl, Tc shares edges with 3 Na. That count leaves out Cs."], "on_the_method": {"known_error": "On compounds with a large volume per atom in our tests, it missed measured formation enthalpies by 0.06 eV per atom and volumes by 1.7% on average. Its competing phases and elements may have used any of our builds. Put on one zero, their energies agreed within 0.13 meV per atom in nine of ten, but about one magnetic run in fifty ended in another state."}}, "run_times": {"relaxation_and_ground_state": ["The learned potential PET-MAD, first guess at the structure, which DFT may not use (18 atoms): 12 s on 4 vCPUs (AMD EPYC).", "r²SCAN+rVV10 single point, 10 runs (spin-polarised): from 10 s (18 atoms, 32 k-points, light settings) to 52 s (36 atoms, 54 k-points) on 16 vCPUs (Intel Xeon), summing to 3.8 min.", "r²SCAN+rVV10 single point (18 atoms, 32 k-points, light settings): 12 s on 4 vCPUs (Intel Xeon).", "r²SCAN+rVV10 relaxation (18 atoms, 32 k-points, spin-polarised, 5 steps): 26 s on 16 vCPUs (Intel Xeon).", "r²SCAN+rVV10 single point with band energies, 2 runs (36 atoms, 54 k-points, spin-polarised): 1.9 min (bands at 51 k-points) and 3.6 min (bands at 63 k-points) on 16 vCPUs (Intel Xeon).", "Together these used 2.6 vCPU-hours."]}}